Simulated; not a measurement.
{"title": "On ScF₃(100) at its fivefold site, one Sc atom takes 2 OH in exchange for the surface's halide", "sort": "ligand exchange", "process": "A model of a step in thermal atomic layer etching. Materials and reagents are varied systematically, so this pair needn't be a known or workable etch.", "surface": "ScF₃(100) at its fivefold site. The reacting atom is one of the top Sc atoms, chosen for its low coordination. It starts with 5 F as neighbours, of which no F is terminal.", "notation": "Each energy is that of its equation's right side less the left, so it's negative where energy is released. What isn't in square brackets is a gas.", "series": [{"series": "On fluorides and fluorinated surfaces, a metal atom takes 2 OH in exchange for the surface's halide", "what_changes": "the surface", "here": "ScF₃(100) at its fivefold site"}, {"series": "On ScF₃(100) at its fivefold site, one Sc atom takes 2 of an anionic ligand in exchange for the surface's halide", "what_changes": "the ligand", "here": "OH"}, {"series": "On ScF₃(100) at its fivefold site, one Sc atom takes one OH after another", "what_changes": "their number", "here": 2}], "method": {"slab": "The slab was cut from the crystal, at r²SCAN+rVV10's lattice, as a stoichiometric and nonpolar one whose ending the learned potential PET-MAD chose. Both its sides were relaxed in r²SCAN+rVV10 before its lowest atoms were held. For this record DFT relaxed all but the 35 held atoms of the slab's 120 (Sc₃₀F₉₀), in a periodic cell of 12.72 by 12.72 Å at 90° (1.62 nm²) that is 32.5 Å high.", "dft": "Plane-wave PAW DFT in our DFT code, with a cutoff of 570 eV (around which the plane waves fade out), the Γ point alone, Gaussian smearing of 0.02 eV and a dipole correction. Each gas is one molecule in a box, at the same cutoff. Structures were converged on r²SCAN+rVV10's own forces, to 0.03 eV/Å unless a doubt says otherwise, by our optimiser, in which a learned potential only chooses the next point. Each energy is then a single point with a search for lower electronic states, magnetic ones included. The values in HSE06-D3(BJ), rev-vdW-DF2, RPBE and ωB97M-V are such single points on r²SCAN+rVV10's structures, and not those methods' own minima or saddles. RPBE has no dispersion term, so can put a state that dispersion binds, as it does a large adsorbed molecule, far too high.", "search": "Each changed surface was searched with the potential PET-MAD-S 1.6, learned from r²SCAN without spin, with D3(BJ) added, in 144 to 528 relaxations from random starts, short hot dynamics, ligands placed anew and hops of anions. Only forms in which every ligand is whole and bonded to the reacting atom, and no other metal atom has moved by over 1.6 Å, were counted. Those counts include a deeper search, from new starts and with more moves of anions, for the surface with 2 OH on its Sc atom and 2 F fewer and the surface without its Sc atom and 3 F. The vacancy was also searched without the limit on moves. More starts were then made from these states' forms and their relatives' (with other ligands, or more or fewer, on this slab or a like one), and most were first relaxed and ranked with a second learned potential. Such a start led DFT to the given form of [the surface without its Sc atom and 3 F] and [the surface without its Sc atom and 3 F, with its other metal atoms free to change sites]. This record's counts and times leave out that ranking, and the starts that weren't kept. Molecules' shapes and spins were searched with the learned potential OrbMol-v2. DFT relaxed the lowest one or few of each, and its own lowest is given. A lower form may exist.", "crystal": "The bulk crystal is ScF₃ in the space group Pm-3m, relaxed in r²SCAN+rVV10, with a 5×5×5 mesh of k-points."}, "known_errors": ["This sort missed our check against the temperatures at which chlorosilanes and TiCl₄ begin to etch fluoride powders, which tests only an order. Over 17 cases, the energy of an atom's whole removal from one flat face in r²SCAN+rVV10 put 28 of 38 like pairs (74%) in the measured order, where the mark was 75% and chance gives 50%. Those cases rest on seven slabs, and no other ligand or sort of surface was tested.", "A search with twice the effort and another seed led DFT to a form of one of the changed surfaces over 0.1 eV lower in 11 of 46 repeated cases (by up to 1.33 eV). Those repeats were made without any deeper search. On halides, slabs with 1.5 to 2.1 times the atoms changed 12 cases' energies by 0.076 eV on average (2.1% of their mean size), and by at most 0.22. VASP, on the same structures and where it found the same total moments, changed 26 cases' energies by 0.035 eV on average (1.3% of their mean size), and by at most 0.18. A finer k-mesh changed 24 cases' energies by 0.007 eV on average (0.2% of their mean size), and by at most 0.08.", "With two or more ligands on the atom, one search alone can miss a far lower form. ", "Molecules and crystals passed our check of the changes between like cases, against measured or tabulated enthalpies, which include the vibrations that these energies lack. r²SCAN+rVV10's mean errors, with their shares of the enthalpies' mean size, were 0.17 eV (5%) for 19 sublimations of halides, 0.10 eV (9%) for 13 gaseous dimers and adducts, 0.31 eV (33%) for 9 gas reactions that each exchange two to four F for Cl (half of it from InF₃ alone) and 0.33 eV (35%) for 4 reactions that form gaseous acetylacetonates. In the first two groups its values mostly lie above the enthalpies. On r²SCAN+rVV10's structures the four shares were 4, 8, 50 and 52% in HSE06-D3(BJ); 11, 10, 39 and 46% in rev-vdW-DF2; 43, 42, 41 and 53% in RPBE; 4, 5, 35 and 24% in ωB97M-V.", "Energies are electronic ones, extrapolated to no smearing, with no zero-point, thermal or entropy terms and no spin–orbit coupling. They hold for this slab and coverage, and the slab's size wasn't varied for this case.", "These are differences between minima. No barrier was calculated, nor any decomposition of the ligands, and each gas is the one written molecule, though some would condense or form larger ones."], "doubts": ["Some of these results are doubtful; see the notes after them."], "values": [{"quantity": "energy to take up the last ligand from its acid", "definition": "[the surface with 1 OH on its Sc atom and 1 F fewer] + H₂O → [the surface with 2 OH on its Sc atom and 2 F fewer] + HF", "eV": {"r²SCAN+rVV10": 0.5, "HSE06-D3(BJ)": 0.48, "rev-vdW-DF2": 0.49, "RPBE": 0.66, "ωB97M-V": 0.52}, "agreement": "The 4 methods with dispersion agree on the sign, and span 0.04 eV, or 8% of r²SCAN+rVV10's value. RPBE, without dispersion, has the same sign as r²SCAN+rVV10."}, {"quantity": "energy for the atom to leave with its ligands", "definition": "[the surface with 2 OH on its Sc atom and 2 F fewer] → [the surface without its Sc atom and 3 F] + ScF(OH)₂", "eV": {"r²SCAN+rVV10": 5.32, "HSE06-D3(BJ)": 5.68, "rev-vdW-DF2": 5.02, "RPBE": 4.53, "ωB97M-V": 5.35}, "agreement": "The 4 methods with dispersion agree on the sign, and span 0.66 eV, or 12% of r²SCAN+rVV10's value. RPBE, without dispersion, has the same sign as r²SCAN+rVV10."}, {"quantity": "energy for the atom to leave as its plain halide", "definition": "[the starting surface] → [the surface without its Sc atom and 3 F] + ScF₃", "eV": {"r²SCAN+rVV10": 5.04, "HSE06-D3(BJ)": 5.53, "rev-vdW-DF2": 4.78, "RPBE": 4.57, "ωB97M-V": 5.09}, "agreement": "The 4 methods with dispersion agree on the sign, and span 0.75 eV, or 15% of r²SCAN+rVV10's value. RPBE, without dispersion, has the same sign as r²SCAN+rVV10."}, {"quantity": "energy of the whole removal from this site", "definition": "[the starting surface] + 2 H₂O → [the surface without its Sc atom and 3 F] + ScF(OH)₂ + 2 HF", "eV": {"r²SCAN+rVV10": 6.27, "HSE06-D3(BJ)": 6.69, "rev-vdW-DF2": 5.97, "RPBE": 5.85, "ωB97M-V": 6.24}, "agreement": "The 4 methods with dispersion agree on the sign, and span 0.72 eV, or 11% of r²SCAN+rVV10's value. RPBE, without dispersion, has the same sign as r²SCAN+rVV10."}, {"quantity": "energy of the vacancy's healing", "definition": "[the surface without its Sc atom and 3 F] → [the surface without its Sc atom and 3 F, with its other metal atoms free to change sites]", "eV": {"r²SCAN+rVV10": -0.47, "HSE06-D3(BJ)": -0.46, "rev-vdW-DF2": -0.44, "ωB97M-V": -0.5}}, {"quantity": "energy of the whole removal from the bulk crystal", "definition": "[one Sc atom's share of the bulk crystal] + 2 H₂O → ScF(OH)₂ + 2 HF", "eV": {"r²SCAN+rVV10": 5.0, "HSE06-D3(BJ)": 4.86, "rev-vdW-DF2": 4.46, "RPBE": 3.76, "ωB97M-V": 4.93}, "agreement": "The 4 methods with dispersion agree on the sign, and span 0.54 eV, or 11% of r²SCAN+rVV10's value. RPBE, without dispersion, has the same sign as r²SCAN+rVV10."}], "notes": ["With 2 OH, 1 OH lies under the surface, and no way there was calculated. So that state's energy isn't that of binding on top.", "The energies of leaving and removal are to the vacancy at the atom's own site. Adding the energy of healing gives them once its neighbours have moved. The healed form includes a wider rearrangement of the slab."], "states": {"about": "All of these are r²SCAN+rVV10's, unless a key names another method. An atom's number is its place in the cell, and a bonded neighbour is any atom within about 1.3 times the sum of the covalent radii. A slab's gap and edges are those of the whole thin slab at its k-points, surface states and underside included, so they aren't the material's own. Where a molecule has no bound empty level, its LUMO is a state of its box. The dipole is the whole cell's, and is positive where its positive end is on top. Numbers differ from state to state. Positions are those of the reacting atom, its ligands and their bonded neighbours, or of the atoms around a vacancy, with the vacuum along +z.", "each": [{"state": "the starting surface", "formula": "Sc₃₀F₉₀", "bonded_neighbours_Å": {"Sc23": "F70 1.92, F97 1.98, F98 1.99, F99 1.99, F92 1.99"}, "bonds_that_tie_it_to_the_surface_Å": {"Sc23": [1.92, 1.98, 1.99, 1.99, 1.99]}, "bader_charges_e": {"Sc23": 2.27}, "gap_eV": {"r²SCAN+rVV10": 5.96, "HSE06-D3(BJ)": 7.66}, "band_edges_from_the_vacuum_eV": {"r²SCAN+rVV10": {"highest_filled": -10.08, "lowest_empty": -4.12}, "HSE06-D3(BJ)": {"highest_filled": -11.18, "lowest_empty": -3.52}}, "dipole_e_Å": 0.01, "positions_Å": "Sc23 8.91 1.27 15.91; F70 8.82 1.41 13.99; F92 10.78 0.63 16.08; F97 9.55 3.12 16.28; F98 7.06 1.87 16.30; F99 8.31 -0.61 16.11"}, {"state": "the surface with 1 OH on its Sc atom and 1 F fewer", "formula": "Sc₃₀HOF₈₉", "other_starts_relaxed_by_dft_lie_higher_by_eV": [0.11, 0.12, 0.14], "bonded_neighbours_Å": {"Sc23": "F70 1.99, F97 2.00, F99 2.02, F98 2.09, F92 2.10, O120 2.16"}, "bonds_that_tie_it_to_the_surface_Å": {"Sc23": [1.99, 2.0, 2.02, 2.09, 2.1]}, "ligands'_bonds_to_metal_atoms_Å": ["OH: O120–Sc23 2.16, O120–Sc30 2.09"], "rise_from_its_starting_place_Å": -0.02, "bader_charges_e": {"Sc23": 2.27, "O120": -1.28, "sum over the ligands": -0.69}, "gap_eV": {"r²SCAN+rVV10": 5.47, "HSE06-D3(BJ)": 7.07}, "dipole_e_Å": 0.52}, {"state": "the surface with 2 OH on its Sc atom and 2 F fewer", "formula": "Sc₃₀H₂O₂F₈₈", "other_starts_relaxed_by_dft_lie_higher_by_eV": [0.07, 0.19, 0.22], "bonded_neighbours_Å": {"Sc23": "F98 2.01, F92 2.03, F70 2.03, F97 2.12, O119 2.08, O121 2.17"}, "bonds_that_tie_it_to_the_surface_Å": {"Sc23": [2.01, 2.03, 2.03, 2.12]}, "ligands'_bonds_to_metal_atoms_Å": ["OH: O119–Sc23 2.08, O119–Sc24 2.03", "OH: O121–Sc23 2.17, O121–Sc24 2.09"], "rise_from_its_starting_place_Å": 0.02, "bader_charges_e": {"Sc23": 2.25, "O119": -1.26, "O121": -1.27, "sum over the ligands": -1.33}, "gap_eV": {"r²SCAN+rVV10": 5.1, "HSE06-D3(BJ)": 6.66}, "band_edges_from_the_vacuum_eV": {"r²SCAN+rVV10": {"highest_filled": -8.83, "lowest_empty": -3.73}, "HSE06-D3(BJ)": {"highest_filled": -9.77, "lowest_empty": -3.1}}, "dipole_e_Å": 0.36, "positions_Å": "Sc23 8.73 1.02 15.92; Sc24 7.65 -2.21 16.06; F70 8.91 1.56 13.97; F92 10.69 0.49 15.94; F97 9.46 2.97 16.28; F98 6.98 1.95 16.31; O119 7.70 -0.51 14.96; H120 7.56 -0.42 14.01; O121 8.41 -0.67 17.24; H122 9.00 -0.81 17.99"}, {"state": "H₂O", "formula": "H₂O", "bonded_neighbours_Å": {"H1": "O2 0.96"}, "bader_charges_e": {"H1": 0.57, "O2": -1.14}}, {"state": "HF", "formula": "HF", "bonded_neighbours_Å": {"H1": "F2 0.92"}, "bader_charges_e": {"H1": 0.72, "F2": -0.72}}, {"state": "the surface without its Sc atom and 3 F", "formula": "Sc₂₉F₈₇", "other_starts_relaxed_by_dft_lie_higher_by_eV": [0.4, 0.5, 0.62, 0.79], "bonded_neighbours_Å": {"Sc13": "F39 1.91, F69 2.00, F68 2.00, F70 2.00, F61 2.01", "Sc25": "F100 1.99, F109 2.03, F77 2.04, F90 2.04, F99 2.08, F101 2.21", "Sc23": "F97 2.00, F108 2.01, F95 2.02, F71 2.03, F92 2.11, F96 2.16", "Sc24": "F74 1.98, F98 2.00, F94 2.00, F108 2.13, F97 2.13, F99 2.14", "Sc28": "F86 2.00, F105 2.01, F106 2.03, F89 2.04, F109 2.11, F100 2.14", "F95": "Sc23 2.02, Sc22 2.11", "F90": "Sc25 2.04, Sc29 2.09"}, "gap_eV": {"r²SCAN+rVV10": 5.6, "HSE06-D3(BJ)": 7.32}, "dipole_e_Å": 0.18, "positions_Å": "Sc13 8.92 1.25 11.89; Sc23 7.74 -3.77 15.88; Sc24 6.18 -6.68 15.83; Sc25 3.96 2.60 15.89; Sc28 1.01 4.07 15.81; F90 2.55 1.25 15.30; F95 9.05 -5.18 15.27"}, {"state": "ScF(OH)₂", "formula": "ScH₂O₂F", "bonded_neighbours_Å": {"Sc1": "F2 1.86, O5 1.87, O3 1.87"}, "bader_charges_e": {"Sc1": 2.13, "F2": -0.74, "O3": -1.29, "O5": -1.29}, "homo_lumo_gap_eV": {"r²SCAN+rVV10": 5.16, "HSE06-D3(BJ)": 6.27}, "positions_Å": "Sc1 8.15 7.68 8.29; F2 9.93 7.25 8.65; O3 6.82 6.56 8.95; H4 6.04 6.08 9.23; O5 7.79 9.20 7.27; H6 7.51 9.95 6.76"}, {"state": "ScF₃", "formula": "ScF₃", "bonded_neighbours_Å": {"Sc1": "F3 1.84, F4 1.84, F2 1.84"}, "bader_charges_e": {"Sc1": 2.16, "F4": -0.72}}, {"state": "the surface without its Sc atom and 3 F, with its other metal atoms free to change sites", "formula": "Sc₂₉F₈₇", "other_starts_relaxed_by_dft_lie_higher_by_eV": [0.77, 0.79, 0.99, 1.0, 1.0, 1.1, 1.26], "bonded_neighbours_Å": {"Sc29": "F69 1.92, F96 1.96, F97 2.02, F91 2.02, F95 2.12", "F95": "Sc22 2.11, Sc29 2.12", "F69": "Sc29 1.92, Sc13 2.10", "F97": "Sc29 2.02, Sc23 2.17", "F96": "Sc29 1.96, Sc25 2.12", "F91": "Sc29 2.02, Sc26 2.12", "Sc26": "F81 1.95, F103 2.03, F104 2.04, F98 2.08, F109 2.09, F91 2.12", "Sc21": "F63 1.96, F105 2.04, F93 2.07, F107 2.10, F108 2.10, F92 2.10"}, "gap_eV": {"r²SCAN+rVV10": 5.53, "HSE06-D3(BJ)": 7.13}, "dipole_e_Å": 1.14}]}, "notes_on_the_results": {"doubts": ["In the surface without its Sc atom and 3 F, 3 atoms that lay over 6 Å from the site have moved by over 0.9 Å, so its energy includes a wider rearrangement, and may depend on the cell.", "Against the bulk crystal the vacancy costs 1.28 eV in r²SCAN+rVV10 but 1.83 in HSE06-D3(BJ), so its form may be peculiar to the former."]}, "run_times": ["r²SCAN+rVV10 relaxation in our DFT code, with the learned potential PET-MAD choosing the steps, 23 runs (116 to 122 atoms): 44 to 468 s each on 16 vCPUs (AMD EPYC, AMD EPYC 9755, Intel Xeon).", "r²SCAN+rVV10 single point in our DFT code, with a search for lower electronic states, 23 runs (116 to 122 atoms): 87 to 458 s each on 16 vCPUs (AMD EPYC, AMD EPYC 9755, Intel Xeon, Intel Xeon 6975P-C).", "search for low forms with the learned potential PET-MAD and D3(BJ), 5 runs (116 to 122 atoms): 1,049 to 2,608 s each on 16 vCPUs (AMD EPYC, Intel Xeon).", "search for low forms with the learned potential PET-MAD and D3(BJ), 3 runs (116 to 120 atoms): 1,536 to 3,007 s each on 32 vCPUs (AMD EPYC).", "rev-vdW-DF2 single point in our DFT code, with a search for lower electronic states, 5 runs (116 to 122 atoms): 55 to 147 s each on 16 vCPUs (AMD EPYC, AMD EPYC 9755, Intel Xeon, Intel Xeon 6975P-C).", "RPBE single point in our DFT code, with a search for lower electronic states, 5 runs (116 to 122 atoms): 38 to 95 s each on 16 vCPUs (AMD EPYC, AMD EPYC 9755, Intel Xeon, Intel Xeon 6975P-C).", "HSE06-D3(BJ) single point in our DFT code, with a search for lower electronic states, 5 runs (116 to 122 atoms): 18 to 24 s each on one H100.", "ωB97M-V single point in our DFT code, with a search for lower electronic states (120 atoms): 54 s on one H200.", "ωB97M-V single point in our DFT code, with a search for lower electronic states, 4 runs (116 to 122 atoms): 52 to 64 s each on one H100.", "search for a molecule's low forms with the learned potential OrbMol-v2, 4 runs (2 to 6 atoms): 8 to 23 s each on 8 vCPUs (AMD EPYC).", "r²SCAN+rVV10 relaxation of a molecule in our DFT code, with the learned potential OrbMol-v2 choosing the steps, 4 runs (2 to 6 atoms): 12 to 29 s each on 16 vCPUs (AMD EPYC, Intel Xeon).", "r²SCAN+rVV10 single point of a molecule in our DFT code, with a search for lower electronic states, 4 runs (2 to 6 atoms): 32 to 65 s each on 8 vCPUs (AMD EPYC).", "rev-vdW-DF2 single point of a molecule in our DFT code, with a search for lower electronic states, 4 runs (2 to 6 atoms): 18 to 41 s each on 8 vCPUs (AMD EPYC).", "RPBE single point of a molecule in our DFT code, with a search for lower electronic states, 4 runs (2 to 6 atoms): 9 to 21 s each on 8 vCPUs (AMD EPYC).", "HSE06-D3(BJ) single point of a molecule in our DFT code, with a search for lower electronic states, 4 runs (2 to 6 atoms): 19 to 45 s each on 8 vCPUs (AMD EPYC).", "ωB97M-V single point of a molecule in our DFT code, with a search for lower electronic states, 4 runs (2 to 6 atoms): 60 to 149 s each on 8 vCPUs (AMD EPYC).", "r²SCAN+rVV10 single point of the bulk crystal in our DFT code, with a search for lower electronic states (4 atoms): 5 s on 16 vCPUs (AMD EPYC).", "rev-vdW-DF2 single point of the bulk crystal in our DFT code, with a search for lower electronic states (4 atoms): 4 s on 16 vCPUs (AMD EPYC).", "RPBE single point of the bulk crystal in our DFT code, with a search for lower electronic states (4 atoms): 5 s on 16 vCPUs (AMD EPYC).", "HSE06-D3(BJ) single point of the bulk crystal in our DFT code, with a search for lower electronic states (4 atoms): 13 s on one H200.", "ωB97M-V single point of the bulk crystal in our DFT code, with a search for lower electronic states (4 atoms): 16 s on one H200."]}